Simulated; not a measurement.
{"formula": "Ba12IrAg6", "space_group": "R-3", "property": "Bader charges", "method": {"name": "r²SCAN, with Bader's analysis of the density", "program": "our DFT code", "known_error": "In our tests on over 100 crystals, our DFT code's and VASP's mean charges of an element differed by 0.01 e in the median, and by about 0.3 e at most, in perchlorates, where our DFT code's match a calculation with all the electrons."}, "notes": ["A Bader charge is not an oxidation state: in a salt it's usually smaller, and in an alloy it also counts how the atoms share the space.", "Our own script averages the atoms' charges, and gives any maximum of the density on a bond between two like atoms of a non-metal or metalloid to those atoms.", "Electrons between the atoms, as in an electride, count as an atom's unless the density has a maximum there.", "The values leave out spin–orbit coupling."], "values": {"mean_charges_e": {"Ba": 0.99, "Ir": -2.09, "Ag": -1.63}, "mean_basin_volumes_Å3": {"Ba": 40.0, "Ir": 46.4, "Ag": 56.2}}, "structure": {"cell": {"a": 14.639, "c": 13.968}, "sites": [["Ba", "18f", 0.0272, 0.217, 0.3953], ["Ba", "18f", 0.0429, 0.1913, 0.8828], ["Ir", "3a", 0, 0, 0], ["Ag", "18f", 0.047, 0.2688, 0.6447]], "relaxed_in": "r²SCAN", "starting_structure": "a calculated one from the Alexandria database"}, "ground_state": {"method": "r²SCAN", "program": "our DFT code", "energy_above_hull_meV_per_atom": 54, "magnetic_order": "none"}, "run_times": {"this_property": ["Our DFT code, r²SCAN single point with Bader charges (19 atoms, 5×5×5 k-mesh): 30 s on 16 vCPUs (Intel Xeon)."]}}